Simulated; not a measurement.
{"material": "amorphous SiO₂/largely crystalline HfO₂ with an oxide layer of 75% Dy and 25% Al", "family": "dipole layers between amorphous silica and largely crystalline hafnia", "design": {"dopant": "Dy", "codopant": "Al", "share": 25}, "added_cations_1e14_per_cm2": {"Al": 1.81, "Dy": 5.44}, "method": "Learned potentials made this structure. NEP89 quenched the two films, and PET-MAD relaxed them, and then, with every mass set to 25 u, melted the middle of the stack at 5000 K, held it at 3200 K for 4.5 ps, cooled it to 1400 K in 9 ps and then to 100 K, and relaxed it. r²SCAN in our DFT code at 500 eV (PAW, Γ point, dipole correction) then relaxed it for up to 12 steps, towards 0.12 eV/Å. Atoms tagged 0 stayed where the potentials put them, and those tagged 2 moved as one body. The undoped stacks' and crystalline oxides' values were calculated beforehand in our DFT code, with the same PAW files. A threshold shift is the vacuum step of a blank, which is the same stack with a layer of HfO₂, less this stack's. The learned potential is poor for open 4f shells, so it melted Y in place of Dy, and only the DFT relaxation tells the two apart. There Dy is trivalent, with its 4f electrons held in the core, so their levels are left out of the gap.", "check_against_measurements": "This method missed its check: for six elements, differences between mean shifts were 0.32 V off, where 0.25 was allowed and predicting no change gives 0.44. That supports a large change's direction, and not its size. The other quantities are unchecked. Measured with Al alone, in other stacks: +40 mV for each 10¹⁴/cm² (Suarez-Segovia et al., IEEE Electron Device Letters), and +0.12 V for 0.56 nm of its oxide (Zheng et al., IEEE Transactions on Electron Devices, 2022). Measured with Dy alone, in other stacks: about −0.25 V from a 1 nm cap, of which an unknown share reached the interface (Van Elshocht et al., Journal of Vacuum Science and Technology B 27, 209, 2009).", "limits": "There is no silicon channel, gate metal or fixed charge, and the layer was put at the interface by hand. The potentials have no explicit long-range electrostatics. PET-MAD's energies favour large dipoles more than r²SCAN's do, so it probably exaggerates differences between layers. The slab's free faces can set its gap. The melt's height is fixed by an assumed volume for each oxide, which the added thickness mostly repeats.", "note": "This is one small glass. Its step scatters from glass to glass by 0.6 to 1.2 V, depending on the layer, so only the mean of many is a prediction. A state's shares are as our DFT code divides it among the atoms, and another division would give other shares.", "caution": "Some of these results are doubtful; see the notes after them.", "zero_of_the_shifts": "The blank only adds HfO₂ to HfO₂, which should shift nothing, yet its vacuum step lies 0.26 ± 0.05 V from that of the stack with no layer, for an unknown cause. So the zero of these shifts is unsure by about that much, and those from the blank were mostly more negative than the measured ones.", "threshold_shift_of_all_cells_V": {"mean": -0.287, "standard_error": 0.082, "cells": 128, "mean_from_the_stack_with_no_layer": -0.023}, "r2SCAN": {"vacuum_step_hafnia_less_silica_eV": -1.182, "slab_gap_eV": 4.525, "highest_filled_state_shares": {"O": 0.95, "Si": 0.0, "Hf": 0.04, "Dy": 0.0, "Al": 0.0}, "lowest_empty_state_shares": {"O": 0.4, "Si": 0.0, "Hf": 0.6, "Dy": 0.0, "Al": 0.0}, "threshold_shift_V": -0.233, "largest_force_left_eV_per_angstrom": 0.337, "dopants": {"Al": {"effective_coordination_number": 3.93, "oxygen_bond_angstrom": 1.772, "share_of_its_oxygens_on_Si": 0.5, "share_of_its_oxygens_on_Hf": 0.5}, "Dy": {"effective_coordination_number": 5.88, "oxygen_bond_angstrom": 2.276, "share_of_its_oxygens_on_Si": 0.27, "share_of_its_oxygens_on_Hf": 0.77}}, "Si_O_Si_bridges": 43, "oxygens_on_one_Si": 10, "O_O_bonds": 0}, "structure_from_the_learned_potentials": {"cell_angstrom": [10.5, 10.5, 29.0], "elements": "O O O O O Si Si O Si Si Si O Si Si O O O Si O Si Si O O Si Si Si O O O O O Si O O O O O O O O Si O O O Si O O O O O O O O Si O O O Si Si O Si Si Si O Si O Si O O O O O Hf O O O Hf O Hf O O O O O O O Hf O O O Hf Hf O O O O Hf O O O O O O Hf Hf O Hf O Hf O O Hf O O Hf Hf O O Hf O Hf O Hf O Hf O Hf O O Hf O Hf O O Hf O O O O O O O Hf Hf Dy Dy Dy O Dy O O O O O O Dy Al O Al O O Dy O O", "tags": "10101100000011110010110100110001001100111010000101011100101101001011011021122222121211221221222121211111111222211122211221121112221212122121121111111111111111111111", "positions_angstrom": [[9.775, 7.32, 10.71], [6.463, 9.793, 5.4], [8.171, 5.957, 12.338], [7.145, 3.904, 5.78], [5.386, 5.594, 12.256], [9.333, 0.77, 9.157], [5.062, 9.721, 6.238], [4.737, 3.018, 6.324], [2.286, 0.317, 6.317], [1.471, 7.931, 7.586], [6.609, 5.971, 8.673], [3.157, 4.156, 8.054], [1.848, 5.414, 12.008], [9.46, 5.866, 11.37], [1.24, 8.171, 9.205], [2.682, 4.278, 12.85], [5.326, 6.929, 8.298], [5.747, 4.28, 6.515], [2.338, 6.774, 12.668], [3.699, 2.698, 7.513], [0.232, 8.617, 10.406], [4.783, 2.879, 11.383], [3.79, 0.089, 5.681], [5.673, 4.943, 15.129], [8.681, 3.822, 6.348], [6.807, 9.943, 8.667], [9.898, 9.954, 9.962], [6.461, 7.926, 12.254], [4.597, 8.189, 6.128], [6.177, 4.528, 8.066], [0.676, 4.201, 8.692], [3.921, 2.085, 10.255], [8.748, 3.639, 7.968], [8.982, 10.395, 5.46], [0.249, 5.304, 12.222], [6.82, 6.139, 10.223], [1.889, 9.407, 7.029], [8.011, 6.479, 7.952], [9.79, 2.163, 9.883], [7.705, 0.793, 9.025], [2.144, 4.166, 9.324], [4.516, 2.015, 8.732], [4.62, 6.168, 15.082], [9.978, 0.842, 7.677], [9.97, 1.032, 6.061], [5.452, 10.163, 7.777], [8.366, 7.775, 5.638], [2.45, 2.796, 10.142], [2.732, 6.909, 7.334], [0.996, 8.905, 11.837], [0.962, 0.732, 5.453], [3.928, 0.302, 17.771], [3.675, 0.581, 10.777], [2.193, 8.366, 12.815], [9.45, 2.54, 5.701], [2.49, 1.681, 7.191], [8.09, 9.911, 12.784], [7.912, 9.303, 5.979], [6.879, 9.43, 11.844], [6.697, 9.342, 10.184], [9.066, 6.73, 6.692], [6.672, 6.397, 11.808], [4.341, 6.862, 6.989], [4.889, 5.607, 6.084], [4.069, 10.465, 12.209], [9.337, 5.275, 6.01], [9.732, 3.65, 9.224], [5.712, 0.022, 12.354], [0.046, 7.358, 7.022], [2.296, 5.347, 10.44], [9.18, 4.714, 10.285], [7.828, 9.237, 7.612], [9.435, 9.274, 22.06], [4.145, 7.155, 17.773], [5.604, 4.298, 16.616], [0.048, 0.524, 21.781], [6.767, 7.524, 23.151], [5.615, 2.274, 23.591], [4.176, 2.272, 22.071], [2.807, 9.266, 23.533], [9.166, 0.291, 17.756], [0.363, 5.774, 23.596], [9.54, 7.541, 17.929], [5.616, 5.777, 23.591], [9.164, 5.701, 19.961], [3.974, 9.251, 19.993], [6.768, 4.025, 23.156], [2.806, 5.769, 23.544], [1.492, 9.368, 19.294], [0.049, 4.022, 21.784], [9.432, 2.274, 22.063], [2.814, 7.639, 19.356], [2.77, 0.522, 21.586], [5.296, 4.022, 21.775], [2.807, 2.264, 23.549], [3.482, 4.128, 18.022], [9.434, 5.774, 22.059], [3.885, 2.232, 19.912], [0.364, 2.271, 23.6], [0.676, 4.146, 18.12], [9.272, 9.274, 19.939], [1.546, 6.058, 19.32], [7.03, 6.102, 18.595], [2.814, 0.463, 19.479], [3.222, 7.349, 15.859], [7.302, 8.494, 16.175], [8.729, 3.909, 15.47], [5.297, 7.52, 21.765], [4.178, 5.77, 22.07], [2.773, 7.51, 21.585], [8.054, 2.278, 23.528], [0.178, 9.373, 17.704], [6.234, 0.364, 15.692], [4.055, 5.862, 20.002], [1.516, 7.519, 23.17], [1.514, 4.019, 23.176], [8.023, 4.024, 21.572], [2.172, 8.635, 14.419], [5.143, 5.432, 18.365], [8.023, 0.528, 21.571], [6.764, 0.525, 23.154], [9.489, 5.913, 16.018], [0.579, 6.001, 17.434], [8.055, 9.275, 23.521], [2.238, 3.932, 19.499], [7.923, 2.205, 14.686], [7.991, 0.353, 19.407], [2.771, 4.012, 21.592], [0.364, 9.272, 23.598], [4.18, 9.27, 22.062], [6.464, 0.866, 18.286], [1.516, 0.52, 23.172], [1.151, 0.409, 16.861], [0.051, 7.525, 21.776], [8.178, 7.51, 19.487], [5.616, 9.274, 23.584], [8.055, 5.778, 23.523], [0.184, 3.178, 15.499], [8.025, 7.522, 21.569], [8.927, 2.258, 19.774], [1.428, 2.018, 19.295], [5.294, 0.524, 21.769], [8.023, 4.102, 19.328], [5.826, 9.599, 17.227], [2.937, 0.148, 15.652], [8.308, 10.302, 14.951], [10.429, 2.169, 17.674], [1.689, 7.847, 17.296], [5.71, 1.7, 14.151], [7.221, 5.125, 14.79], [1.938, 5.674, 15.959], [9.849, 8.91, 15.757], [4.326, 9.005, 15.953], [6.89, 8.975, 18.931], [3.633, 0.801, 13.516], [2.297, 3.733, 15.127], [4.453, 4.2, 12.46], [3.67, 2.2, 15.794], [8.794, 7.546, 16.229], [3.578, 8.951, 12.22], [6.118, 3.75, 19.167], [4.913, 2.358, 17.795], [8.528, 3.546, 17.396], [5.017, 3.789, 14.096]]}, "structure_after_r2SCAN": {"cell_angstrom": [10.5, 10.5, 29.0], "elements": "O O O O O Si Si O Si Si Si O Si Si O O O Si O Si Si O O Si Si Si O O O O O Si O O O O O O O O Si O O O Si O O O O O O O O Si O O O Si Si O Si Si Si O Si O Si O O O O O Hf O O O Hf O Hf O O O O O O O Hf O O O Hf Hf O O O O Hf O O O O O O Hf Hf O Hf O Hf O O Hf O O Hf Hf O O Hf O Hf O Hf O Hf O Hf O O Hf O Hf O O Hf O O O O O O O Hf Hf Dy Dy Dy O Dy O O O O O O Dy Al O Al O O Dy O O", "tags": "10101100000011110010110100110001001100111010000101011100101101001011011021122222121211221221222121211111111222211122211221121112221212122121121111111111111111111111", "positions_angstrom": [[9.682, 7.274, 10.592], [6.463, 9.793, 5.4], [8.134, 5.958, 12.305], [7.145, 3.904, 5.78], [5.315, 5.46, 12.197], [9.329, 0.757, 9.156], [5.062, 9.721, 6.238], [4.737, 3.018, 6.324], [2.286, 0.317, 6.317], [1.471, 7.931, 7.586], [6.609, 5.971, 8.673], [3.157, 4.156, 8.054], [1.812, 5.279, 12.04], [9.41, 5.85, 11.329], [1.23, 8.146, 9.192], [2.606, 4.106, 12.841], [5.326, 6.929, 8.298], [5.747, 4.28, 6.515], [2.378, 6.618, 12.694], [3.699, 2.698, 7.513], [0.162, 8.553, 10.343], [4.686, 2.69, 11.36], [3.79, 0.089, 5.681], [5.742, 4.62, 14.916], [8.681, 3.822, 6.348], [6.807, 9.943, 8.667], [9.875, 9.921, 9.93], [6.33, 7.823, 12.214], [4.597, 8.189, 6.128], [6.177, 4.528, 8.066], [0.676, 4.201, 8.692], [3.834, 1.962, 10.202], [8.748, 3.639, 7.968], [8.982, 10.395, 5.46], [0.206, 5.314, 12.183], [6.8, 6.071, 10.219], [1.889, 9.407, 7.029], [8.011, 6.479, 7.952], [9.796, 2.143, 9.877], [7.696, 0.781, 9.052], [2.139, 4.117, 9.318], [4.516, 2.015, 8.732], [4.701, 5.836, 15.187], [9.978, 0.842, 7.677], [9.97, 1.032, 6.061], [5.452, 10.163, 7.777], [8.366, 7.775, 5.638], [2.382, 2.7, 10.07], [2.732, 6.909, 7.334], [0.9, 8.75, 11.788], [0.962, 0.732, 5.453], [3.863, -0.044, 17.422], [3.563, 0.425, 10.589], [2.134, 8.207, 12.685], [9.45, 2.54, 5.701], [2.49, 1.681, 7.191], [8.003, 9.806, 12.675], [7.912, 9.303, 5.979], [6.789, 9.304, 11.773], [6.683, 9.236, 10.12], [9.066, 6.73, 6.692], [6.602, 6.297, 11.8], [4.341, 6.862, 6.989], [4.889, 5.607, 6.084], [3.945, 10.259, 12.003], [9.337, 5.275, 6.01], [9.734, 3.63, 9.22], [5.58, -0.13, 12.193], [0.046, 7.358, 7.022], [2.31, 5.246, 10.476], [9.145, 4.662, 10.285], [7.828, 9.237, 7.612], [9.342, 8.944, 21.624], [4.11, 7.01, 17.476], [5.813, 3.823, 16.324], [-0.045, 0.194, 21.344], [6.674, 7.193, 22.715], [5.523, 1.944, 23.154], [4.083, 1.942, 21.634], [2.714, 8.935, 23.096], [9.041, 0.043, 17.315], [0.27, 5.444, 23.16], [9.466, 7.205, 17.546], [5.523, 5.447, 23.154], [9.081, 5.375, 19.538], [3.86, 8.961, 19.566], [6.675, 3.694, 22.72], [2.713, 5.438, 23.108], [1.363, 8.996, 19.08], [-0.044, 3.692, 21.347], [9.34, 1.944, 21.627], [2.699, 7.363, 18.999], [2.677, 0.192, 21.149], [5.203, 3.692, 21.338], [2.714, 1.934, 23.113], [3.468, 3.852, 17.422], [9.341, 5.444, 21.623], [3.782, 1.932, 19.435], [0.271, 1.941, 23.164], [0.946, 3.813, 17.353], [9.24, 8.961, 19.451], [1.444, 5.693, 18.904], [6.946, 5.795, 18.165], [2.596, 0.194, 19.008], [3.191, 7.121, 15.561], [7.262, 8.232, 15.882], [8.692, 3.612, 15.147], [5.204, 7.19, 21.329], [4.086, 5.44, 21.634], [2.68, 7.18, 21.148], [7.962, 1.947, 23.092], [0.025, 9.073, 17.499], [6.164, 0.145, 15.523], [3.936, 5.422, 19.525], [1.423, 7.189, 22.733], [1.421, 3.689, 22.74], [7.931, 3.694, 21.135], [2.061, 8.52, 14.264], [5.065, 5.158, 17.838], [7.93, 0.198, 21.135], [6.671, 0.194, 22.717], [9.489, 5.664, 15.591], [0.536, 5.752, 17.006], [7.962, 8.944, 23.085], [2.29, 3.709, 19.036], [7.775, 1.972, 14.471], [7.906, 0.04, 19.021], [2.678, 3.681, 21.156], [0.272, 8.941, 23.161], [4.088, 8.94, 21.626], [6.342, 0.528, 18.05], [1.423, 0.19, 22.735], [1.214, 0.165, 16.985], [-0.041, 7.194, 21.339], [8.082, 7.177, 19.055], [5.523, 8.944, 23.147], [7.963, 5.448, 23.087], [0.053, 2.722, 15.157], [7.933, 7.192, 21.132], [8.839, 1.947, 19.374], [1.301, 1.891, 19.075], [5.201, 0.194, 21.332], [7.869, 3.822, 18.96], [5.699, 9.269, 16.934], [2.803, -0.121, 15.422], [8.244, 10.169, 14.843], [10.319, 1.929, 17.469], [1.633, 7.601, 17.009], [5.533, 1.452, 13.963], [7.237, 4.909, 14.479], [1.85, 5.555, 15.503], [9.833, 8.688, 15.504], [4.292, 8.774, 15.514], [6.803, 8.658, 18.619], [3.449, 0.541, 13.306], [2.162, 3.451, 15.269], [4.362, 4.057, 12.375], [3.686, 1.872, 15.5], [8.758, 7.288, 15.816], [3.487, 8.734, 11.978], [5.969, 3.515, 18.821], [4.912, 2.018, 17.451], [8.567, 3.354, 17.108], [5.011, 3.559, 13.909]]}, "notes_on_the_results": {"known_limit": "Where our DFT code holds a lanthanide's 4f shell in the core, it uses pslibrary's PAW files with an added f projector. That projector was set by agreement with VASP, so a repeat in VASP isn't wholly independent. "}, "run_times": ["melt and quench of 2 cells with the learned potential PET-MAD, 64 runs (164 atoms): 2,226 to 5,604 s each on 4 vCPUs (AMD EPYC, Intel Xeon).", "r²SCAN relaxation in our DFT code, 128 runs (164 atoms): 126 to 999 s each on 16 vCPUs (AMD EPYC, Intel Xeon).", "HSE06 single point in our DFT code, 4 runs (164 atoms): 630 to 1,630 s each on 16 vCPUs (AMD EPYC, Intel Xeon)."]}